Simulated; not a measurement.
{"step": "Ni(CH2CHCH2)(Cp)* → Ni(cyclo[CCHCHCHCH])(CH2CHCH2)* + H*", "covered_by": "Cl*, 4 in the cell, or 3.8 a nm²", "abbreviations": {"Cp": "cyclopentadienyl, C5H5"}, "face": "δ-Ni₂Si(100)", "about": "Part of a network of reactions for the thermal atomic layer deposition of Ni2Si on itself. The slab was cut from the crystal at rev-vdW-DF2's lattice (a = 5.016, b = 3.715, c = 7.040 Å), and is 6.9 Å thick, with its lowest 44% of atoms held and Ni outermost. In rev-vdW-DF2 it had the lowest surface energy, by only 1 to 3%, of 57 endings of 9 low-index faces that aren't polar, each in its smallest cell, at chemical potentials midway between those of the film's equilibria with its two neighbouring solids. In rev-vdW-DF2's tests of this slab with Cl, CO and an adatom, a finer k-mesh than the energies' moved an energy of adsorption by up to 0.007 eV (0.5%), a wider cell (where the site was the same) by 0.009 eV (0.7%), and more held layers by 0.07 eV (5.0%), where the percentages are of those energies' mean size. The film is taken to be this form of the crystal, though it may grow in another, or be amorphous.", "method": "Plane-wave PAW DFT in our DFT code. rev-vdW-DF2 made the structures and vibrations, from starts that learned potentials proposed, and r²SCAN+rVV10, optB88-vdW and RPBE are single points on those structures. optB88-vdW is close kin to rev-vdW-DF2, so their agreement shows little. RPBE has no dispersion, so it binds large fragments too weakly, to the slab and to each other. A star marks what is adsorbed. Energies are electronic, with no zero-point energy unless they say so. PET-MAD ran with D3 dispersion. The slab is Ni48Si24, with its lowest 32 atoms held, in a cell of 1.05 nm² by 25 Å, with a dipole correction. Its k-mesh is 2×2 shifted for structures and 3×3 for energies, which are extrapolated from a Gaussian smearing of 0.2 eV. Each energy had a search for lower electronic states. rev-vdW-DF2's also tested for a magnet, and the other methods have spin only where it found one. In a bond or a structure the slab's atoms are marked (s) and the layer's (l), and z is from the slab's highest atom under the layer alone. Atoms count as bonded within 1.22 times the sum of their covalent radii plus 0.1 Å, and hollows of different stacking aren't told apart. Wavenumbers are with the slab held still, so by the reduced mass the stretch of a bond to one of its atoms is too low, by up to about half where that atom is much the lighter. The layer is held still too, so the stretch of a heavy atom's bond to one of its light atoms can be several times too low. The layer's copies are spectators, and whatever the equation names is added to them. Every structure has that same count, which stay whole on the slab but are arranged anew, and its energy is taken against the layer alone, as its own search arranged it, which needn't be the lowest way. What is added can squeeze the spectators into the rest of a small cell, which can cost more than on a wide face at this coverage. Only a metal atom that is added, bare or in a complex, may bond to spectators, and not if one of its ligands is their like. Any other bond to one counts as another species, and so as another step. Whether such a layer would form, or last at a process's temperature, isn't tested here. Each reactant and product is at its lowest found, in a cell of its own with the whole layer. But Ni(CH2CHCH2)(Cp)* was sought by landing the free molecule, so a lower form may lie behind a barrier. A path may pass through such a form, and the values still count from the given one.", "the_layer_alone_in_rev-vdW-DF2": {"copies_by_their_bonds": {"Cl to 2 Ni": 4}}, "search": "The learned potential PET-MAD began 18 scans and 40 guesses with the bonds half made, tried tops in 64 further arrangements of the spectators, and refined the lowest. DFT tried 2 of its lowest paths, and a lower one may exist. Moves between sites, of the spectators too, are taken to be faster than the step.", "known_errors": ["Against 15 barriers of small molecules on Ru, Rh, Ir and NiAl, derived from measurements (three are those of functionals that match molecular beams, one of them RPBE), the mean absolute error was 0.41 eV (46% of the mean size) in rev-vdW-DF2, 0.50 (55%) in r²SCAN+rVV10, 0.35 (39%) in optB88-vdW and 0.16 (18%) in RPBE. On average rev-vdW-DF2 put the 7 from the gas 0.56 eV (77%) too low, the 5 splittings on the surface 0.29 eV (31%) too low and the 3 recombinations 0.28 eV (22%) too high. In rev-vdW-DF2, 29 differences between them of over 0.2 eV (0.87 on average) were 58% off, and 86% had the right sign. So rev-vdW-DF2 missed our pass mark (0.2 eV and 25%, with differences under 50% off and 85% right in sign). RPBE met it. Trends between faces are barely tested. No measured case had a halogen, a precursor or a large ligand, or was on Mo or a silicide.", "In all 26 whole reactions that were checked against tabulated enthalpies (of metal halides, carbonyls and RuO₄), all four methods put the way from the gaseous precursor to the film too far uphill, by a mean 1.6 to 1.9 eV a molecule (47% to 57% of the mean size). Their spread doesn't show this error, and how it's shared among the steps is unknown.", "That check is of clean faces. Among spectators only two values were checked, water's binding among O on Ru and CO's barrier to burning among O on Rh (with 0.44 of a layer, against the measured 0.5), and the mean absolute error was 0.18 eV (20% of the mean size) in rev-vdW-DF2, 0.33 (37%) in r²SCAN+rVV10, 0.18 (21%) in optB88-vdW and 0.27 (30%) in RPBE. These are too few for a pass.", "A lower arrangement may exist. A fragment that is no step's reactant has seldom had such a start.", "Of 161 random states and tops on covered faces, a search twice as long from another seed found one lower by over 0.1 eV for 29 (18%), by 1.12 eV at most, and only a higher one for 25. It found one for 1 of the 2 that had none.", "In 14 random cases with no spin in the narrower cells, VASP's r²SCAN+rVV10 gave the saddles' heights over their two ends within 0.008 eV of this program's on average (1.0% of their mean size), and 0.04 eV at worst."], "outcome": "The top is a saddle that was converged on DFT's forces, with a negative curvature along its mode. DFT relaxations from its two sides gave the structures before and after it. Those could stop at 0.05 eV/Å, so either may be a shelf and no true minimum.", "top_above_the_reactants_eV": {"covered": {"rev-vdW-DF2": 1.3, "r²SCAN+rVV10": 1.29, "optB88-vdW": 1.36, "RPBE": 1.41, "range": "0.12 eV, 9% of their mean size (0.07 eV without RPBE)"}, "clean": {"rev-vdW-DF2": 1.43, "r²SCAN+rVV10": 1.39, "optB88-vdW": 1.5, "RPBE": 1.56}}, "top_above_the_free_molecule_eV": {"covered": {"rev-vdW-DF2": -1.03, "r²SCAN+rVV10": -1.44, "optB88-vdW": -0.94, "RPBE": 1.67, "range": "3.11 eV, 245% of their mean size (0.50 eV without RPBE)", "signs": "differ, but only by RPBE's"}, "clean": {"rev-vdW-DF2": -1.83, "r²SCAN+rVV10": -2.17, "optB88-vdW": -1.6, "RPBE": 0.26}}, "rise_of_the_top_from_the_clean_face_eV": {"rev-vdW-DF2": 0.8, "r²SCAN+rVV10": 0.73, "optB88-vdW": 0.67, "RPBE": 1.41, "range": "0.74 eV, 82% of their mean size (0.13 eV without RPBE)", "signs": "agree"}, "entrance": "PET-MAD pressed the molecule through the layer onto the slab and lifted it off in several ways, and DFT relaxed only the highest point of the lowest one or two, with the height of its centre held and springs that keep its bonds from stretching far, which can raise it. A point whose layer then moved by over 0.8 Å is passed over, so the easiest way in may be lower. It lay 3.0 Å from the slab, and at -0.37 eV against the free molecule in rev-vdW-DF2. So no clear barrier over the gas was seen, but the potential may hide one further in.", "rates": {"about": "By transition-state theory, at kT/h over the highest in free energy of the top and the two sides, with no tunnelling, diffusion or count of equivalent paths. Where two fragments meet, a constant is per site, and is to be multiplied by both coverages. The adsorbate's atoms vibrate harmonically on a rigid slab, with imaginary modes and those under 50 cm⁻¹ raised to that, which understates the entropy of what is loosely bound. They leave out the layer's own vibrations and the entropy of its arrangements. The products apart have no energy here, so no rise to them is counted.", "°C": [200, 300, 400], "forward": {"rev-vdW-DF2_zero_point_change_to_the_top_eV": -0.15, "rev-vdW-DF2_prefactor_over_the_top_at_300_°C_per_s": "1.1e+13", "log10_rate_constant_per_s": {"rev-vdW-DF2": [0.7, 2.9, 4.5], "r²SCAN+rVV10": [0.8, 3.0, 4.6], "optB88-vdW": [0.1, 2.4, 4.0], "RPBE": [-0.5, 2.0, 3.7], "range": [1.3, 1.0, 0.9], "range_without_RPBE": [0.7, 0.6, 0.6]}}, "from_the_gas": {"about": "Of an ideal gas that is trapped at every collision, and then either leaves or takes this step, on 15 sites a nm². It assumes a free way to where the path begins, which may be a ready hole in the layer, so the real chance may be orders of magnitude lower.", "collisions_per_site_and_s_at_10_Pa": [6300.0, 5700.0, 5300.0], "log10_chance_per_collision_if_the_way_in_is_free": {"rev-vdW-DF2": [0.0, 0.0, 0.0], "r²SCAN+rVV10": [0.0, 0.0, 0.0], "optB88-vdW": [0.0, 0.0, 0.0], "RPBE": [-23.1, -20.1, -17.9], "range": [23.1, 20.1, 17.9], "range_without_RPBE": [0.0, 0.0, 0.0]}}}, "in_rev-vdW-DF2": {"apart": {"Ni(CH2CHCH2)(Cp)*": "Ni to 3 Ni and 2 Si; C to 1 Ni (×5)"}, "along_the_path": {"before": {"eV_against_the_top_on_the_structures_mesh": -1.29, "parting_C12–H13_Å": 1.09, "bonded": "Ni to 2 Ni and 2 Si; C to 1 Ni (×4)"}, "top": {"eV_against_the_top_on_the_structures_mesh": 0.0, "parting_C12–H13_Å": 1.88, "bonded": "Ni to 4 Ni and 2 Si; C to 1 Ni (×5); H to 1 Ni"}, "after": {"eV_against_the_top_on_the_structures_mesh": -0.15, "parting_C12–H13_Å": 2.87, "bonded": "Ni to 4 Ni and 2 Si; C to 2 Ni; C to 1 Ni (×4); H to 2 Ni"}}, "at_the_top": {"bonds_to_the_slab_Å": {"Ni1–Si(s)": [2.32, 2.4], "Ni1–Ni(s)": [2.56, 2.63, 2.65, 2.75], "C2–Ni(s)": [2.09], "C5–Ni(s)": [2.13], "C10–Ni(s)": [2.07], "C12–Ni(s)": [1.87], "H13–Ni(s)": [1.47], "C18–Ni(s)": [2.2]}, "own_bonds_Å": {"C2–C5": 1.43, "Ni1–C7": 2.05, "C5–C7": 1.43, "C10–C12": 1.44, "Ni1–C14": 2.06, "C12–C14": 1.46, "C14–C16": 1.46, "C10–C18": 1.44, "C16–C18": 1.4}, "bader_charge_e": -0.44, "bader_charges_e": {"Ni1": 0.17, "C2": -0.23, "C5": -0.09, "C7": -0.13, "C10": -0.16, "C12": -0.18, "C14": -0.13, "C16": -0.05, "C18": -0.1}, "work_function_eV": {"the_layer_alone": 5.83, "with_it": 4.66}, "wavenumbers_cm-1": "444i 75 102 137 156 175 187 208 222 235 260 291 303 309 340 449 470 474 564 609 685 746 756 757 793 807 841 875 891 932 971 980 988 1003 1019 1045 1084 1152 1180 1200 1243 1270 1345 1354 1396 1401 1454 1915 2921 3022 3034 3052 3058 3104 3120 3128 3137", "to_the_nearest_spectators_Å": ["H11–Cl(l) 2.53", "H3–Cl(l) 2.53", "H9–Cl(l) 2.63"], "structure_Å": "Ni1 0.00 0.00 0.56; C2 0.07 -3.58 1.46; H3 -0.87 -3.96 1.90; H4 0.88 -4.31 1.55; C5 0.43 -2.23 1.79; H6 1.49 -2.06 1.99; C7 -0.52 -1.21 2.13; H8 -0.30 -0.63 3.03; H9 -1.57 -1.50 2.06; C10 2.81 2.38 1.56; H11 3.43 3.27 1.47; C12 1.40 2.35 1.28; H13 -0.04 3.56 1.37; C14 0.84 1.21 2.00; H15 -0.11 1.35 2.53; C16 1.97 0.52 2.60; H17 1.91 -0.37 3.23; C18 3.15 1.21 2.33; H19 4.14 0.98 2.73; Ni(s) -0.54 -0.51 -1.89; Ni(s) 1.14 1.36 -1.40; Si(s) -1.07 1.77 -0.66; Si(s) 1.72 -0.83 -0.75; Ni(s) -2.55 0.06 -0.47; Ni(s) 0.13 -2.48 -0.31; Ni(s) 3.12 0.90 0.15; Ni(s) 0.48 3.36 0.01; Cl(l) 5.95 3.42 1.29; Cl(l) -3.33 -3.45 1.66; Cl(l) -3.72 -0.07 1.52"}}, "notes": ["The two faces' tops are bound in unlike ways, so their difference includes a change of path.", "In RPBE the reactant lies above the free molecule at this structure, so barriers and rates from that state mean little there."], "doubts": ["Some of these results are doubtful; see the notes after them."], "notes_on_the_results": {"doubts": ["Ni(CH2CHCH2)(Cp)* on the clean face has a ring that lies on the slab, and holds its Ni by only one carbon, so it's well on the way to splitting."]}, "run_times": ["a search for a fragment's layers with the learned potential PET-MAD (86 atoms): 2,637 s on 16 vCPUs (AMD EPYC).", "anneals by molecular dynamics, and relaxations with a learned potential, and not DFT (76 atoms): 94 s on one shared H100.", "relaxations with a learned potential, and not DFT (76 atoms): 1 s on one shared H100.", "rev-vdW-DF2 relaxation of a slab in our DFT code, 5 runs (76 atoms): 39 to 170 s each on 16 vCPUs (AMD EPYC, Intel Xeon).", "rev-vdW-DF2 single point on a slab in our DFT code, with a search for lower electronic states, 4 runs (76 to 95 atoms): 23 to 812 s each on 16 vCPUs (AMD EPYC, Intel Xeon).", "a search for a fragment's poses with the learned potential PET-MAD (91 atoms): 1,487 s on 16 vCPUs (AMD EPYC).", "a search for a step's saddles with the learned potential PET-MAD, 2 runs (91 to 95 atoms): 1,383 to 1,754 s each on 16 vCPUs (AMD EPYC, Intel Xeon).", "a search for a fragment's poses among spectators with the learned potential PET-MAD (95 atoms): 1,187 s on 16 vCPUs (AMD EPYC).", "rev-vdW-DF2 search for a saddle and its ends in our DFT code, with the learned potential PET-MAD choosing the steps (95 atoms): 880 s on 16 vCPUs (AMD EPYC).", "r²SCAN+rVV10 single point on a slab in our DFT code, with a search for lower electronic states, 2 runs (76 to 95 atoms): 302 to 405 s each on 16 vCPUs (Intel Xeon).", "optB88-vdW single point on a slab in our DFT code, with a search for lower electronic states, 2 runs (76 to 95 atoms): 61 to 88 s each on 16 vCPUs (AMD EPYC, Intel Xeon).", "RPBE single point on a slab in our DFT code, with a search for lower electronic states, 2 runs (76 to 95 atoms): 53 to 65 s each on 16 vCPUs (AMD EPYC, Intel Xeon).", "rev-vdW-DF2 force constants of an adsorbate by finite differences in our DFT code, 4 runs (95 atoms): 371 to 1,865 s each on 16 vCPUs (AMD EPYC, Intel Xeon)."]}